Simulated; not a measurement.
{"formula": "Ca2InSbO6", "space_group": "C2/m", "property": "Bader charges", "method": {"name": "r²SCAN, with Bader's analysis of the density", "program": "our DFT code", "known_error": "In our tests on over 100 crystals, our DFT code's and VASP's mean charges of an element differed by 0.01 e in the median, and by about 0.3 e at most, in perchlorates, where our DFT code's match a calculation with all the electrons."}, "notes": ["A Bader charge is not an oxidation state: in a salt it's usually smaller, and in an alloy it also counts how the atoms share the space.", "Our own script averages the atoms' charges, and gives any maximum of the density on a bond between two like atoms of a non-metal or metalloid to those atoms.", "The values leave out spin–orbit coupling.", "The remaining notes are on the crystal's structure and ground state.", "The gap in r²SCAN is typically 20 to 30% too narrow, by our tests."], "structure": {"cell": {"a": 9.688, "b": 5.649, "c": 5.622, "beta": 124.76}, "sites": [["Ca", "4i", 0.2483, 0, 0.7257], ["In", "2a", 0, 0, 0], ["Sb", "2d", 0, 0.5, 0.5], ["O", "4i", 0.2635, 0, 0.1516], ["O", "8j", 0.0636, 0.257, 0.3256]], "relaxed_in": "r²SCAN", "starting_structure": "a calculated one from the Alexandria database"}, "values": {"mean_charges_e": {"Ca": 1.62, "In": 2.0, "Sb": 3.07, "O": -1.39}, "mean_basin_volumes_Å3": {"Ca": 12.1, "In": 11.2, "Sb": 8.7, "O": 13.7}}, "ground_state": {"method": "r²SCAN", "program": "our DFT code", "energy_above_hull_meV_per_atom": 32, "magnetic_order": "none"}, "notes_on_the_results": {"notes": ["The remaining notes are on the crystal's structure and ground state.", "The crystal lies 32 meV per atom above another structure of this formula, one from OQMD in space group P2_1/c."]}, "run_times": {"this_property": ["Our DFT code, r²SCAN single point with Bader charges (10 atoms, 300 k-points): 17 s on 4 vCPUs (AMD EPYC)."]}}